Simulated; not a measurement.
{"formula": "CaGeO3", "space_group": "Pnma", "property": "point defect", "of": {"defect": "Li on Ca's site"}, "method": {"name": "HSE06 supercell at one k-point, with the atoms held where r²SCAN left them after a search in PBEsol, and corrected for its size", "program": "VASP 6.6.1, with our DFT code for the band gap and the permittivities, and pydefect 0.10.1 for the correction", "known_error": "Only two deep acceptors' levels were checked, which were 0.06 and 0.13 eV deeper than measured; it binds localised holes less deeply than our study in r²SCAN, by up to 2 eV in the widest gaps."}, "notes": ["Charges from +3 to −1 were calculated, in a supercell of 80 atoms whose images lie 10.5 Å apart. There, at one mean-value k-point, away from Γ, VASP relaxed 15 defect structures with PBEsol, and then, with r²SCAN, the best at each charge that the defect held. A relaxation stops, often at its first step in the second functional, once it is predicted to gain under 4 meV more in the first or 8 meV in the second, and that gain is counted. One that runs out of steps may have up to 50 meV left. The size correction (after Kumagai and Oba) uses a static permittivity of 17.1 to 19.0 by axis.", "This Li has no valence electron left to give once the defect's charge is −1, so at +1 the further holes are on the host's atoms. Only the nearest neighbours are listed, so longer bonds may be left out.", "The remaining notes are on the crystal's structure and ground state.", "A real form can lie above another if it is made at high pressure or temperature. DFT can also misrank two forms, as r²SCAN puts rutile above anatase, and hcp Co above bcc.", "The gap in r²SCAN is typically 20 to 30% too narrow, by our tests."], "caution": "Some of these results are doubtful; see the notes after them.", "structure": {"cell": {"a": 5.285, "b": 7.449, "c": 5.261}, "sites": [["Ca", "4c", 0.035, 0.25, 0.493], ["Ge", "4a", 0, 0, 0], ["O", "4c", 0.4882, 0.25, 0.5676], ["O", "8d", 0.2145, 0.5351, 0.7136]], "relaxed_in": "r²SCAN", "starting_structure": "a calculated one from the Materials Project"}, "values": {"host_band_gap_eV": 3.88, "stable_charges": null, "transition_levels": [{"charges": "+1/-1", "above_valence_band_eV": null, "below_conduction_band_eV": null}]}, "ground_state": {"method": "r²SCAN", "program": "our DFT code", "energy_above_hull_meV_per_atom": 65, "magnetic_order": "none"}, "notes_on_the_results": {"notes": ["VASP then ran HSE06 on three of the defect's structures and on the perfect cell, with the atoms held. Those are the states that were stable in r²SCAN or might become so, and the hybrid hasn't tested any other charge. The valence-band top is the perfect cell's highest level, moved by r²SCAN's step from its k-point to the true top, and the gap of 3.9 eV is HSE06's by our DFT code.", "As the Fermi level rises through the gap, the defect's charge seems to go from +1 to −1. (+1/−1) isn't settled: at a charge of 0, the study in r²SCAN, with self-interaction taken out, traps its hole, and the hybrid binds it less than that study does, and by under 0.6 eV if at all, on a structure from that study. Whatever that state's energy, the charges +1 and −1 cross 0.66 eV above the valence-band top and 3.22 eV below the conduction-band bottom, so the acceptor level is at least that deep. The charge of +1 may not be stable at all, since the state at a charge of 0 may lie lower.", "Counting from the valence-band top, the study from r²SCAN's energies, in the same gap, has (+1/0) unsettled at 0.23 eV; (0/−1) at 0.91 eV. That study's energy at a charge of 0 isn't plain r²SCAN's, whose self-interaction tends to spread a carrier. The trapped hole's energy is taken from its orbital, as calculated in the same structure without that carrier.", "At a charge of −1, it has 4 O at 2.09 to 2.77 Å, where Ca had 8 O at 2.32 to 2.60 Å (of which 4 O are now 2.77 to 2.93 Å away), and lies 0.4 Å off the site. At a charge of +1, it has 6 O at 2.02 to 2.73 Å, where Ca had 8 O at 2.32 to 2.60 Å (of which 2 O are now 2.86 Å away), and lies 0.4 Å off the site, and one O atom has moved 1.2 Å off its site, and two O have formed a bond of 1.52 Å.", "At a charge of +1, HSE06 leaves a force of 0.8 eV/Å, net of any in the perfect cell, on an atom, so that state might gain up to some tenths of an eV by relaxing. With self-interaction taken out, the study in r²SCAN traps a hole 0.91 eV from the valence-band top, at a charge of 0. Methods can differ by half an eV or more on such a carrier, even on one structure.", "These further numbers aren't settled. A state at a charge of 0 isn't counted, since a carrier is bound less than in r²SCAN with its self-interaction taken out. If it is counted, then by HSE06's own states, at +1, 0 and −1, the metastable (0/−1) lies 0.51 eV above the valence-band top.", "HSE06 often makes so wide a gap too narrow, by a few tenths of an eV or, in the widest, by over 2 eV, so levels may lie further from one edge or both than is given, and one just inside the true gap may be missed.", "The remaining notes are on the crystal's structure and ground state.", "The crystal lies 65 meV per atom above another structure of this formula, one from the Materials Project in space group I4_1/a."]}, "run_times": {"this_property": ["Our DFT code, r²SCAN single point (20 atoms, 54 k-points): 9 s on 4 vCPUs (AMD EPYC).", "Our DFT code, HSE06 single point (20 atoms, 54 k-points): 46 s on 16 vCPUs (AMD EPYC).", "Our DFT code, r²SCAN single point with band energies (20 atoms, 96 k-points, bands at 4 k-points): 15 s on 4 vCPUs (AMD EPYC).", "Our DFT code, r²SCAN DFPT Γ-point phonons, permittivity and Born charges with their ground state (20 atoms, 72 k-points, further k-points of its own for the field's response): 61 s on 16 vCPUs (AMD EPYC).", "pydefect, finite-size charge corrections, 28 runs: 2 to 3 s each on 4 vCPUs, summing to 59 s.", "Its runs, timed or not, include those on the perfect crystal, and the semilocal search for the defect's structures."]}}